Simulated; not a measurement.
{"formula": "EuHgSn", "space_group": "P6_3mc", "property": "phonon spectrum", "method": {"name": "harmonic phonons by finite displacements in r²SCAN", "program": "The DFT code for the forces and phonopy 4.13 for the interpolation, with our own scripts for the force constants and sums", "known_error": "In our tests on crystals that r²SCAN makes magnetic metals, the highest optical frequency at Γ, without any longitudinal shift, was typically 4% from the measured one and at worst 19% (12 crystals), but it gave a stable ferromagnet (hcp Co) a large imaginary mode in two programs."}, "notes": ["The force constants are from frozen waves at 8 distinct wavevectors, on a superlattice that is at least 15 Å across.", "The electrons are smeared by 0.15 eV, which weakens any anomaly that comes from the Fermi surface.", "The sums over the modes are given whether or not the crystal survives to each temperature, and leave out anharmonicity, thermal expansion, the electrons' part and the spins' part.", "The k-points can move a metal's low modes far: in our tests a denser mesh raised one by half in one metal, and made a large imaginary one real in another.", "An instability that the Fermi surface causes between the calculated wavevectors could be missed, as could a weak one to a uniform strain.", "The Debye temperature is that of a Debye spectrum with the same mean frequency, and can lie far from the usual one, which rests on the sound waves.", "The dispersion's lines are in the reciprocal axes of the conventional cell, and run from Γ up to the wave that doubles the primitive cell. A point with * is interpolated, which is least sure for the lowest branches, and can make a real mode imaginary.", "The values leave out spin–orbit coupling.", "The remaining notes are on the crystal's structure and ground state.", "r²SCAN puts Eu's filled 4f levels too high, which narrows the gap of a compound of divalent Eu or closes it, and its volume can be 5% too small.", "r²SCAN can choose the wrong magnetic order in a metal."], "caution": "The crystal's structure or ground state is in some doubt; see the notes after the results.", "values": {"has_imaginary_modes": false, "highest_frequency_cm-1": 143, "optical_frequencies_at_gamma_cm-1": [54, 56, 56, 68, 80, 80, 96, 96, 97, 98, 102, 131, 131, 133, 133], "frequencies_at_zone_boundary_cm-1": {"M": [34, 35, 36, 54, 56, 58, 66, 71, 78, 86, 93, 100, 109, 113, 128, 132, 135, 140], "L": [36, 36, 43, 43, 56, 56, 72, 72, 83, 83, 93, 93, 111, 111, 131, 131, 137, 137], "A": [38, 38, 38, 38, 43, 43, 77, 77, 89, 89, 89, 89, 102, 102, 132, 132, 132, 132]}, "dispersion_cm-1": {"(ζ, 0, 0)": {"ζ = 0": [0, 0, 0, 54, 56, 56, 68, 80, 80, 96, 96, 97, 98, 102, 131, 131, 133, 133], "ζ = 1/8*": [15, 18, 30, 51, 55, 56, 67, 77, 79, 89, 96, 100, 101, 103, 130, 131, 134, 135], "ζ = 1/4*": [26, 33, 40, 52, 56, 57, 68, 75, 76, 80, 95, 100, 104, 108, 131, 131, 134, 138], "ζ = 3/8*": [32, 33, 40, 51, 54, 63, 68, 73, 77, 82, 93, 99, 106, 112, 130, 132, 134, 140], "ζ = 1/2": [34, 35, 36, 54, 56, 58, 66, 71, 78, 86, 93, 100, 109, 113, 128, 132, 135, 140]}, "(ζ, ζ, 0)": {"ζ = 0": [0, 0, 0, 54, 56, 56, 68, 80, 80, 96, 96, 97, 98, 102, 131, 131, 133, 133], "ζ = 1/6": [30, 36, 40, 51, 53, 56, 70, 75, 76, 87, 88, 99, 107, 108, 128, 134, 136, 138], "ζ = 1/4*": [33, 39, 43, 46, 53, 56, 72, 76, 80, 81, 95, 96, 110, 112, 125, 132, 138, 141], "ζ = 1/3": [36, 36, 40, 52, 52, 59, 71, 71, 80, 83, 97, 97, 112, 112, 128, 128, 135, 143], "ζ = 1/2": [34, 35, 36, 54, 56, 58, 66, 71, 78, 86, 93, 100, 109, 113, 128, 132, 135, 140]}, "(0, 0, ζ)": {"ζ = 0": [0, 0, 0, 54, 56, 56, 68, 80, 80, 96, 96, 97, 98, 102, 131, 131, 133, 133], "ζ = 1/8*": [10, 10, 12, 54, 55, 55, 69, 81, 81, 95, 96, 96, 98, 103, 131, 131, 133, 133], "ζ = 1/4*": [20, 20, 24, 51, 51, 52, 70, 83, 83, 89, 94, 94, 100, 104, 132, 132, 133, 133], "ζ = 3/8*": [30, 30, 35, 45, 45, 48, 73, 83, 86, 86, 92, 92, 101, 104, 132, 132, 133, 133], "ζ = 1/2": [38, 38, 38, 38, 43, 43, 77, 77, 89, 89, 89, 89, 102, 102, 132, 132, 132, 132]}}, "density_of_states": {"bin_width_cm-1": 10, "percent_of_modes": [0, 0, 2, 12, 8, 11, 5, 12, 9, 9, 9, 3, 4, 17, 1]}, "mean_frequency_cm-1": 84, "mean_frequency_by_element_cm-1": {"Eu": 80, "Hg": 66, "Sn": 107}, "debye_temperature_of_the_mean_frequency_K": 162, "widest_gap_cm-1": 12, "branch_groups": [{"branches": 14, "range_cm-1": [0, 113], "kinetic_energy_percent": {"Eu": 40, "Hg": 39, "Sn": 22}}, {"branches": 4, "range_cm-1": [125, 143], "kinetic_energy_percent": {"Sn": 74, "Hg": 15, "Eu": 11}}], "zero_point_energy_meV_per_atom": 15.7, "vibrational_free_energy_meV_per_atom": {"50 K": 14, "100 K": 4, "200 K": -30, "298 K": -77, "600 K": -263, "1000 K": -571}, "vibrational_entropy_J_per_K_mol_atoms": {"50 K": 11.1, "100 K": 24.3, "200 K": 40.4, "298 K": 50.1, "600 K": 67.4, "1000 K": 80.1}, "isochoric_heat_capacity_J_per_K_mol_atoms": {"50 K": 15.6, "100 K": 21.8, "200 K": 24.1, "298 K": 24.5, "600 K": 24.8, "1000 K": 24.9}, "isochoric_specific_heat_at_298_K_J_per_g_K": 0.156, "mean_on_site_force_constant_N_per_m": {"Eu": 64, "Hg": 63, "Sn": 87}, "rms_displacement_along_one_axis_at_298_K_Å": {"Eu": 0.111, "Hg": 0.125, "Sn": 0.101}, "rms_displacement_along_one_axis_at_0_K_Å": {"Eu": 0.04, "Hg": 0.04, "Sn": 0.04}, "rms_displacement_by_axis_at_298_K_Å": {"Eu": {"c": 0.108, "perpendicular to c": 0.112}, "Hg": {"c": 0.153, "perpendicular to c": 0.109}, "Sn": {"c": 0.109, "perpendicular to c": 0.097}}}, "structure": {"cell": {"a": 4.919, "c": 7.916}, "sites": [["Eu", "2a", 0, 0, 0], ["Hg", "2b", "1/3", "2/3", 0.1946], ["Sn", "2b", "1/3", "2/3", 0.7841]], "relaxed_in": "r²SCAN", "starting_structure": "a calculated one from the Materials Project"}, "ground_state": {"method": "r²SCAN", "program": "dft", "energy_above_hull_meV_per_atom": 0, "magnetic_order": "ferromagnetic", "kind_of_order_is_decided_in_this_method": false}, "notes_on_the_results": {"notes": ["The zone's boundary is listed only where a wave doubles the cell. The softest mode there has 79% of its kinetic energy on Hg and 18% on Eu. Hg moves furthest.", "The forces are those of its calculated ferromagnetic order at 0 K.", "The remaining notes are on the crystal's structure and ground state.", "Learned potentials relaxed some other structures of this formula and put them higher, and DFT didn't calculate them, so one may still be lower.", "The magnetic order is undecided, since the lowest states are too close to rank with confidence.", "Spin–orbit coupling takes the ground state's density of states at the Fermi level from 0.14 to 0.18 per eV per atom."]}, "run_times": {"this_property": ["r²SCAN single point (6 atoms, 864 k-points, spin-polarised): 2.2 min on 4 vCPUs (Intel Xeon).", "r²SCAN single point, 37 runs (spin-polarised): from 97 s (6 atoms, 864 k-points) to 22 min (36 atoms, 144 k-points) on 16 vCPUs, summing to 5.4 h.", "phonopy, phonon spectrum and thermal properties from given force constants (6 atoms): 1 s on 4 vCPUs (AMD EPYC).", "phonopy, phonon density of states from given force constants (6 atoms): 1 s on 4 vCPUs (AMD EPYC).", "phonopy, phonon dispersion from given force constants (6 atoms): 1 s on 4 vCPUs (AMD EPYC).", "Together these used 86 vCPU-hours."]}}